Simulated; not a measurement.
{"property": "core-level binding energies and their shifts (XPS)", "surface": "α-quartz SiO₂(0001) with 9.7 geminal silanols per nm²", "species": "GaMe3 (trimethylgallium), adsorbed whole. Its Ga is bonded to 1 O of the surface.", "structure_from": "r²SCAN+rVV10 in our DFT code relaxed it, after a search with a learned potential. It's the lowest structure found in which the adsorbate stays whole, and its reactions, which may lead lower, weren't searched for. In that functional it lies at -0.73 eV from the clean slab and the free adsorbate.", "series": ["Core levels after adsorption of compounds of Ga on α-quartz SiO₂(0001) with 9.7 geminal silanols per nm², changing the ligands", "Core levels after adsorption of the compounds MMe3 on α-quartz SiO₂(0001) with 9.7 geminal silanols per nm², changing the central atom M", "Core levels after adsorption of GaMe3 on hydroxylated SiO₂, changing its form and face", "Core levels after adsorption of GaMe3 on α-quartz SiO₂(0001), changing how the surface is ended"], "slab": "The slab was cut from the bulk crystal, with five planes of Si. Its lowest layers are held at the bulk's places, and their cut bonds are capped with OH. Its top was annealed with the learned potential PET-MAD-S 1.6, and r²SCAN+rVV10 then chose among several forms. Here its cell has 35 Si, 84 O, 37 H, Ga and 3 C in all, on 1.44 nm², which makes 0.70 of the added species per nm².", "definition": "A binding energy is the energy that takes one electron out of that atom's core shell, with the other electrons relaxed and the nuclei held, as in the main line of an X-ray photoelectron spectrum (XPS). It counts from the clean face's vacuum level, with the substrate's own lines held where they are on the clean face, as spectra are aligned in practice. A measured spectrum counts from the sample's Fermi level, and so lies several eV lower, so it's the distances between the lines here, the substrate's included, that compare with one. A shift is this line less the other, so that a positive one is a higher binding energy. Its initial-state part is the change in the depth of the shell's Kohn–Sham level without a hole, and its final-state part is the rest, which is negative where the hole is better screened. Satellites, multiplets and vibrations are left out.", "method": "Plane-wave PAW DFT in VASP 6.6.1, in r²SCAN, HSE06 and PBEsol, all on that one structure, with a cutoff of 450 eV, real-space projectors, Gaussian smearing of 0.05 eV, the Γ point, and the Coulomb kernel cut off across the vacuum. The PAW files are Si_GW, O, H, Ga_d and C. Each energy is the difference of two self-consistent total energies, with and without the hole (ΔSCF). The hole is spherical and has no spin, and the rest of the core is frozen. The runs have no spin. The electron leaves the slab. Our own classical correction turns the thin slab, with a hole in every cell, into a thick solid with one hole. It treats the hole as a charge in a layered dielectric (after Komsa and Pasquarello, Phys. Rev. Lett. 110, 095505, 2013), whose permittivity is the slab's own answer to a field in r²SCAN. With a hole the bands' fillings are held, with few or no empty bands, so VASP's warnings of too few bands and of their order are expected. The energy is minimised until a step gains under 3 meV, or for at most 16 steps (twice, if those still gain over 30), in PBEsol from the ground state's orbitals, and then in each other functional from the last one's. That aims at the state which grows out of the ground state, though where the hole pulls an empty level down, electrons can drift into it. Charges are Bader's, from critic2, and count the hole's own. They're only a rough guide to a shift, since a hole makes its atom's basin swell, and the border between two atoms of one element moves easily. So a species' gain of Bader electrons overstates what the hole draws from the slab, most of all where its atom is bonded to the surface. A bond here is a distance within about 0.4 Å of the sum of two covalent radii.", "scale": "The calculation gives only differences, so each functional is made to match one measured line of each element, which no shift depends on: Ga 2p3/2 at 1116.4 eV from the Fermi level in gallium (as given by the X-Ray Data Booklet), with HSE06 made to match r²SCAN on GaMe3 gas instead; C 1s at 290.84 eV in CH4 gas (as given by Wang and Chong, 2025); O 1s at 539.9 eV in H2O gas (as given by Ozaki et al., 2016); Si 2p3/2 at 107.1 eV in SiH4 gas (our estimate from the 107.3 eV that Ozaki et al., 2016 give for Si 2p, which we take for the doublet's centre). ", "known_errors": "Our lab check was on OH, water and small molecules on oxides, half of them on TiO₂. r²SCAN missed 14 measured shifts between two lines of one element in one sample by 0.30 eV on average, or 11% of their mean size (HSE06 by 0.31 eV and PBEsol by 0.29 eV), and by 1.1 at most, and had the right sign in 14 of the 14 of 0.2 eV or more. It missed 4 distances between lines of unlike elements by 0.34 eV on average, or 0.16% (HSE06 by 0.26 eV and PBEsol by 0.53 eV), and by 0.5 at most. That met our own marks. It had no case like this one, with such a species on this sort of substrate, so these values' errors may be larger. The scale of Ga is set in a metallic crystal, and carries over to other materials less well. On such scales r²SCAN's binding energies of gases were off from measurements by -0.1 to +0.1 eV for Sn, -1.2 to -0.3 eV for Ti, -1.1 to -0.3 eV for Cr, +0.3 to +0.4 eV for Fe and +0.2 to +0.9 eV for Co (at most 0.3%), and no other element was tested. A distance between such a line and another element's has that error too, and shifts between like compounds should be surer. On the molecules by which we chose the PAW files, r²SCAN's shifts differed on average from those of all-electron PySCF, whose whole core relaxes, by 0.04 eV for Ga (2%; 4 molecules; 0.29 eV in the final-state part alone), 0.05 eV for C (1%; 10 molecules; 0.03 eV in the final-state part alone), 0.03 eV for O (2%; 8 molecules; 0.05 eV in the final-state part alone) and 0.18 eV for Si (7%; 6 molecules; 0.11 eV in the final-state part alone). In tests on a few insulators and semiconductors, a line moved by 0.03 eV on average and 0.16 at most with the holes twice as far apart, at the same coverage (21 holes, in PBEsol); by 0.03 eV on average and 0.10 at most with a thicker slab (9 holes, in PBEsol); by 0.01 eV on average and 0.08 at most with a finer k-mesh (15 holes, in PBEsol); by 0.03 eV on average and 0.13 at most with a cutoff of 600 eV and exact projectors (9 holes, in r²SCAN). Between our thin slabs of one compound, the distance of the substrate's own lines from each other varies by up to about 0.4 eV (0.7 in SrTiO₃). No shift of a surface species from a free molecule was checked against measurements, and such a one also has the error of the face's vacuum level. The lines are for this coverage, and include the field of the species in the other cells. In three PBEsol tests outside metals, a quarter of the coverage moved a line by 0.14 to 0.37 eV, or 14 to 27% of the species' change to the vacuum level. A line also depends on its structure: bonds 0.02 Å shorter moved one molecule's Hf 4f by 0.22 eV.", "substrate": {"about": "Its own lines are of a hole on one atom near the clean slab's middle, which is only 5 Å under its outermost atoms, moved by their initial-state shifts to the mean of that element's atoms there.", "binding_energy_eV": {"Si 2p3/2": {"r²SCAN": 108.69, "HSE06": 108.74, "PBEsol": 108.44}, "O 1s": {"r²SCAN": 538.0, "HSE06": 537.98, "PBEsol": 537.98}}, "electronic_permittivity_in_the_slab's_middle_in_r²SCAN": 2.4, "change_of_the_vacuum_level_from_the_clean_face's_in_r²SCAN_eV": 0.1}, "lines": [{"line": "Ga 2p3/2", "atom": "Ga1", "which_is": "Ga in GaMe3, bonded to 3 C, and to O of the surface", "atoms_like_it_with_itself": 1, "bond_lengths_ang": {"C": [1.96, 1.98, 2.0], "surface O": [2.23]}, "height_over_the_clean_face's_outermost_heavy_atom_ang": 2.0, "binding_energy_eV": {"r²SCAN": 1122.01, "HSE06": 1122.0, "PBEsol": 1121.87}, "shifts": [{"from": "free GaMe3's Ga bonded to 3 C", "eV": {"r²SCAN": -1.15, "HSE06": -1.16, "PBEsol": -1.21}, "initial-state_part_in_r²SCAN_eV": -0.33, "final-state_part_in_r²SCAN_eV": -0.82}], "in_r²SCAN": {"bader_charge_without_and_with_the_hole_e": [1.31, 1.59], "species'_gain_of_bader_electrons_with_the_hole": 0.11, "correction_for_the_hole's_images_already_included_eV": 2.61}}, {"line": "C 1s", "atom": "C2", "which_is": "C in GaMe3, bonded to 3 H and Ga", "atoms_like_it_with_itself": 3, "bond_lengths_ang": {"H": [1.09, 1.09, 1.09], "Ga": [1.98]}, "height_over_the_clean_face's_outermost_heavy_atom_ang": 2.0, "binding_energy_eV": {"r²SCAN": 288.71, "HSE06": 288.73, "PBEsol": 288.77}, "shifts": [{"from": "free GaMe3's C bonded to 3 H and Ga", "eV": {"r²SCAN": -0.86, "HSE06": -0.87, "PBEsol": -0.91}, "initial-state_part_in_r²SCAN_eV": -0.06, "final-state_part_in_r²SCAN_eV": -0.8}], "in_r²SCAN": {"bader_charge_without_and_with_the_hole_e": [-0.39, -1.21], "species'_gain_of_bader_electrons_with_the_hole": 0.07, "range_of_the_like_atoms'_initial-state_shifts_from_this_one_eV": [-0.17, 0.16], "correction_for_the_hole's_images_already_included_eV": 2.61}}, {"line": "O 1s", "atom": "O3", "which_is": "surface O bonded to H and Si, and to Ga of the species", "atoms_like_it_with_itself": 1, "bond_lengths_ang": {"H": [0.99], "Si": [1.63], "species Ga": [2.23]}, "hydrogen_bonds": ["donated to O, 1.69 Å from the H"], "height_over_the_clean_face's_outermost_heavy_atom_ang": -0.2, "binding_energy_eV": {"r²SCAN": 538.32, "HSE06": 538.31, "PBEsol": 538.25}, "shifts": [{"from": "the substrate's own line", "eV": {"r²SCAN": 0.32, "HSE06": 0.33, "PBEsol": 0.27}, "initial-state_part_in_r²SCAN_eV": 0.27, "final-state_part_in_r²SCAN_eV": 0.05}], "in_r²SCAN": {"bader_charge_without_and_with_the_hole_e": [-1.51, -0.91], "correction_for_the_hole's_images_already_included_eV": 2.41}}], "agreement_of_the_functionals": {"shifts_whose_sign_they_agree_on": 3, "shifts_whose_sign_they_disagree_on": 0, "their_mean_span": "0.05 eV, or 7% of the shifts' mean size"}, "clean_face's_top_atoms'_binding_energies_in_r²SCAN_eV": ["O bonded to H and Si, 0.3 Å deep: 538.32", "O bonded to 2 Si, 1.5 Å deep: 538.17", "O bonded to 2 Si, 2.3 Å deep: 538.12"], "structure": {"about": "In Å, with z along the outward normal. The atoms with lines are numbered, and the rest of the species and the slab's nearest atoms follow.", "cell_ang": [[12.878, 0.0, 0.0], [-6.439, 11.153, 0.0], [0.0, 0.0, 24.0]], "atoms": ["Ga1 0.00 0.00 0.00", "C2 0.64 1.88 0.00", "O3 -0.56 -0.14 -2.15", "H -0.14 2.55 0.35", "H 0.93 2.21 -1.00", "H 1.51 2.00 0.64", "C 1.36 -1.46 -0.04", "H 1.55 -1.84 -1.05", "H 0.97 -2.30 0.52", "H 2.33 -1.20 0.40", "C -1.77 -0.45 0.70", "H -1.77 -0.45 1.80", "H -2.52 0.28 0.39", "H -2.09 -1.44 0.38", "H -0.88 -1.07 -2.24", "Si -1.07 1.15 -3.00", "H 2.33 0.12 -1.26", "H 3.14 2.21 -2.02", "O 0.25 1.94 -3.48", "O 1.18 -2.76 -3.48", "O -1.05 -2.74 -2.07", "O -1.98 2.13 -2.06", "O -1.92 0.78 -4.32", "H 4.00 -2.63 -2.10", "O 2.98 0.50 -1.88", "H -2.00 -2.98 -2.06", "H -2.93 1.91 -2.02", "H 0.85 5.00 -1.94", "O 3.51 3.09 -2.25", "H 2.68 -4.52 -1.97", "H -1.57 3.80 -2.09", "Si -0.08 -3.67 -3.01", "O 4.42 -1.76 -2.29", "Si 3.71 -0.48 -2.96", "O 1.80 5.21 -1.97", "O -3.40 -1.16 -3.49", "Si 2.72 4.30 -2.97", "O 3.63 -4.33 -1.99"]}, "run_times": ["the ground state of a slab in VASP, in PBEsol and then r²SCAN and then HSE06, with its answer to a field (160 atoms): 2,002 s on 16 vCPUs (Intel Xeon).", "a core hole of a slab in VASP, in PBEsol and then r²SCAN and then HSE06, 3 runs (160 atoms): 1,040 to 1,126 s each on 16 vCPUs (AMD EPYC, Intel Xeon)."]}